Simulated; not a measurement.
{"fragment": "Al(C2H5)3Cl", "formula": "AlC6H15Cl", "face": "CoAl(110)", "about": "Part of a network of reactions for the thermal atomic layer deposition of CoAl on itself. The slab was cut from the crystal at rev-vdW-DF2's lattice (a = 2.839 Å), and is 6.2 Å thick, with its lowest 50% of atoms held and Al and Co outermost. It's the face that NiAl and RhAl have lowest in rev-vdW-DF2, and its surface energy is 5% above that of CoAl's own lowest, (210), at the middle of the film's range of chemical potentials. In rev-vdW-DF2's tests of this slab with Cl, CO and an adatom, a finer k-mesh than the energies' moved an energy of adsorption by up to 0.02 eV (0.8%), a wider cell (where the site was the same) by 0.006 eV (0.3%), and more held layers by 0.04 eV (1.9%), where the percentages are of those energies' mean size. The clean slab has no moment in rev-vdW-DF2, but r²SCAN+rVV10 has a magnetic state that is 41 meV an atom lower, which isn't used.", "method": "Plane-wave PAW DFT. rev-vdW-DF2 made the structures and vibrations, from starts that learned potentials proposed, and r²SCAN+rVV10, optB88-vdW and RPBE are single points on those structures. optB88-vdW is close kin to rev-vdW-DF2, so their agreement shows little, and RPBE has no dispersion, so it binds large fragments too weakly. A star marks what is adsorbed. Each fragment is alone in its cell on a clean face, where a film that grows is crowded and rough. Energies are electronic, with no zero-point energy unless they say so. The slab is Al32Co32, with its lowest 32 atoms held, in a cell of 0.91 nm² by 25 Å, with a dipole correction. Its k-mesh is 2×2 shifted for structures and 3×3 shifted for energies, which are extrapolated from a Gaussian smearing of 0.2 eV. Each energy had a search for lower electronic states. rev-vdW-DF2's also tested for a magnet, and the other methods have spin only where it found one. Free molecules and solids were relaxed in rev-vdW-DF2 too, in cells and meshes of their own, and each method has one cutoff for them and the slab. Atoms count as bonded within 1.22 times the sum of their covalent radii plus 0.1 Å, and hollows of different stacking aren't told apart. Wavenumbers are with the slab held still, so by the reduced mass the stretch of a bond to one of its atoms is too low, by up to about half where that atom is much the lighter.", "search": "The learned potential PET-MAD relaxed 112 starts, which were made by docking it at random sites. It then tried 96 changes to the lowest. Another learned potential relaxed 144 more starts. DFT relaxed 6 of the proposed structures.", "known_errors": ["Against 9 binding energies of H, O and small molecules on Ru, Rh and Ir, derived from measurements, the mean absolute error was 0.33 eV (29% of the mean size) in rev-vdW-DF2, 0.49 (43%) in r²SCAN+rVV10, 0.33 (29%) in optB88-vdW and 0.29 (25%) in RPBE. In rev-vdW-DF2, all of them were too strong. RPBE's error is mostly that of NH₃ and two alkanes, which it binds too weakly or not at all. In rev-vdW-DF2, 7 differences between them of over 0.2 eV (0.61 on average) were 25% off, and 100% had the right sign. So rev-vdW-DF2 missed our pass mark (0.2 eV and 25%, with differences under 50% off and 85% right in sign). Trends between faces are barely tested. No measured case had a halogen, a precursor or a large ligand, or was on Mo or a compound.", "In all 26 whole reactions that were checked against tabulated enthalpies (of metal halides, carbonyls and RuO₄), all four methods put the way from the gaseous precursor to the film too far uphill, by a mean 1.6 to 1.9 eV a molecule (47% to 57% of the mean size). Their spread doesn't show this error, and how it's shared among the steps is unknown.", "A random 75 early fragments were searched again, about three times as hard and from another seed. In rev-vdW-DF2 that found a state over 0.1 eV lower (3% of a mean formation energy) in 6 of them, by at most 0.8 eV. The larger ones among them had had about 50 to 65 starts on PET-MAD, where later ones have 112."], "first_starts_that_became_something_else_on_PET-MAD": {"Al(C2H5)3* + Cl*": 24, "Al(C2H5)2* + C2H5* + Cl*": 16, "Al(C2H5)2Cl* + C2H5*": 12}, "formation_energy_eV": {"reaction": "Al(solid) + 6 CH4(g) + HCl(g) → Al(C2H5)3Cl* + 5 H2(g)", "rev-vdW-DF2": 1.56, "r²SCAN+rVV10": 1.51, "optB88-vdW": 1.48, "RPBE": 4.53, "range": "3.05 eV, 134% of their mean size (0.08 eV without RPBE)", "signs": "agree"}, "in_rev-vdW-DF2": {"bonded": "Al to 2 Al and 2 Co; C to 1 Co; H to 1 Co (×2); C to 1 Al and 1 Co; Cl to 1 Al", "bonds_to_the_slab_Å": {"Al1–Co(s)": [2.44, 2.46], "Al1–Al(s)": [2.82, 2.86], "C2–Co(s)": [2.14], "H6–Co(s)": [1.76], "C9–Co(s)": [2.14], "C9–Al(s)": [2.52], "H15–Co(s)": [1.77], "Cl23–Al(s)": [2.6]}, "own_bonds_Å": {"Al1–C2": 2.44, "Al1–H4": 2.02, "C2–C5": 1.53, "C5–H6": 1.14, "Al1–C9": 2.52, "C9–C12": 1.53, "C12–H15": 1.14, "Al1–C16": 2.0, "C16–C19": 1.53, "Al1–Cl23": 2.34}, "bader_charge_e": -0.55, "bader_charges_e": {"Al1": 1.95, "C2": -0.33, "C5": -0.01, "C9": -0.33, "C12": -0.01, "C16": -0.64, "C19": 0.03, "Cl23": -0.82}, "work_function_eV": {"clean": 5.0, "with_it": 4.32}, "d_band_centre_of_the_bonded_atoms_when_clean_eV": -0.72, "largest_move_of_a_slab_atom_Å": 0.28, "wavenumbers_cm-1": "47 62 80 100 112 116 124 143 149 187 202 212 218 227 236 246 249 290 315 322 343 395 417 562 600 613 618 907 912 917 942 986 989 991 1005 1019 1171 1189 1190 1221 1283 1288 1304 1322 1362 1384 1389 1395 1398 1402 1441 1453 1513 1538 2449 2488 2760 2763 2820 2824 2884 2892 2895 2907 2932 2963 2977 2987 2999", "poses_and_their_eV_above_it_on_the_structures_mesh": [["Al to 2 Al and 2 Co; C to 1 Co; H to 1 Co (×2); C to 1 Al and 1 Co; Cl to 1 Al", 0.0], ["Al to 2 Al and 1 Co; C to 1 Al and 1 Co; Cl to 1 Al and 2 Co", 0.24], ["H to 1 Co; Cl to 1 Co", 0.25], ["H to 1 Co; Cl to 1 Co", 0.26], ["H to 1 Co; Cl to 1 Co", 0.29]], "structure_Å": "Al1 0.00 0.00 1.96; C2 -1.74 -1.71 1.95; H3 -2.71 -1.19 2.10; H4 -1.21 -1.34 2.86; C5 -1.97 -3.18 2.28; H6 -2.64 -3.76 1.55; H7 -1.04 -3.76 2.42; H8 -2.57 -3.29 3.20; C9 1.00 2.32 1.90; H10 0.21 3.10 2.03; H11 0.75 1.71 2.80; C12 2.33 2.96 2.29; H13 3.12 2.22 2.49; H14 2.21 3.60 3.18; H15 2.77 3.72 1.56; C16 1.12 -0.59 3.51; H17 0.76 -0.07 4.42; H18 2.13 -0.19 3.31; C19 1.23 -2.09 3.79; H20 0.27 -2.52 4.11; H21 1.55 -2.66 2.90; H22 1.96 -2.31 4.59; Cl23 -1.83 1.30 2.62; Al(s) 1.67 -1.16 -0.04; Al(s) -1.67 1.20 0.03; Co(s) -0.86 -1.25 0.05; Co(s) 0.90 1.26 0.04; Co(s) -2.42 -3.48 -0.17; Al(s) -0.03 3.51 -0.07; Co(s) 2.49 3.46 -0.17"}, "run_times": ["a search for a fragment's poses with the learned potential PET-MAD (87 atoms): 711 s on 16 vCPUs (AMD EPYC).", "relaxations with a learned potential, and not DFT (87 atoms): 35 s on one shared H100.", "rev-vdW-DF2 relaxation of a slab, 7 runs (64 to 87 atoms): 17 to 301 s each on 16 vCPUs (AMD EPYC, Intel Xeon).", "rev-vdW-DF2 single point on a slab, with a search for lower electronic states, 3 runs (64 to 87 atoms): 11 to 230 s each on 16 vCPUs (AMD EPYC).", "r²SCAN+rVV10 single point on a slab, with a search for lower electronic states, 2 runs (64 to 87 atoms): 66 to 78 s each on 16 vCPUs (AMD EPYC).", "optB88-vdW single point on a slab, with a search for lower electronic states, 2 runs (64 to 87 atoms): 23 to 39 s each on 16 vCPUs (AMD EPYC).", "RPBE single point on a slab, with a search for lower electronic states, 2 runs (64 to 87 atoms): 18 to 23 s each on 16 vCPUs (AMD EPYC).", "rev-vdW-DF2 force constants of an adsorbate by finite differences in the DFT code, 4 runs (87 atoms): 277 to 463 s each on 16 vCPUs (AMD EPYC)."]}